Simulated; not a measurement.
{"conductor": "RhSi (B20)", "space_group": "P2_13 (198)", "shape": "a free-standing wire along [111]", "atoms_in_the_bare_cut's_repeat": "Rh27Si27", "nominal_diameter_nm_at_r²SCAN's_lattice": 1.04, "series": ["The wires of RhSi (B20) along [111]"], "about": "The ballistic conductance counts the channels that are open along the current, with the atoms at rest. It's the most that this perfect periodic structure could pass, with ideal contacts, and isn't a resistivity: a real line conducts far less once it's longer than a mean free path, and roughness can scatter its surface's states most.", "method": "Plane-wave PAW DFT in VASP, in r²SCAN, PBEsol and RPBE, at 450 eV, with the datasets Si and Rh_pv, about 11 Å of vacuum and no dipole correction. The structure is r²SCAN's, and in PBEsol and RPBE it's scaled evenly to that method's own bulk volume, without being relaxed again. The self-consistent run, which gives the work function, has a Gaussian smearing of 0.06 eV, and k-points that span 60 Å or more. In its fixed potential we took the bands and their slopes at 30 k-points in r²SCAN, on a mesh that is 3 times as fine near the Fermi level. Our own script then continued each level linearly across its cell of that mesh, found the chemical potential at 300 K, and averaged the number of open channels over the electrons' energies. The bulk's values are calculated likewise, along the same direction. The nominal diameter and cross-section are those of a cylinder that holds the conductor's atoms at the bulk's mean volume for an atom. The excess energy is at 0 K, over as much of the bulk crystal as its atoms make. 1 fΩ m² is 10⁻¹⁵ Ω m², and one quantum is 77.5 µS.", "structure_found_by": "Of the round cuts of about this diameter through the crystal, we took the one that breaks the fewest bonds for its girth and keeps near the formula, by a count of bonds and not by DFT. It keeps r²SCAN's bulk lattice along its axis, in the shortest repeat. PBEsol relaxed all its atoms, both as cut and from a shaken start with no symmetry. The shaken one ended no lower, to within 14 meV, so r²SCAN then relaxed the other. Longer repeats and other packings weren't searched, so it needn't be the lowest form, and a real wire might reconstruct or break up. r²SCAN's relaxation has 0.1 eV of smearing, and k-points that span 40 Å or more. With those it also tried a start with parallel moments and one with mixed signs. No moment of 0.1 μB stayed that lowers the cell by 3 meV, so the final runs start with no spin.", "tests": "Our sums gave free electrons' exact conductance within 1% in one, two and three dimensions, but they can miscount at a node or a small gap, usually upwards, unless the mesh there is very fine. Several metals' bulk conductances are within about 1% of those that a second code, our DFT code, gave by another method, and CoSi's and CuAl2's within 3%. A finer mesh moved most tested bulks' by at most about 1%. In six wires, of Cu, Ru, Mo, NiAl, CoSi and NbAs, a cutoff of 600 eV, 5 Å more vacuum or denser k-points in the self-consistent run moved r²SCAN's conductance by at most 1.3%, its excess energy by 0.2% and its work function by 0.09 eV (2%). Two other settings matter more. ", "lab_check": "The conductance hasn't been checked against measurements. The work functions missed our check, on 24 clean faces of ten elements, in films of 1.5 nm or more, against Derry, Kern and Worth's recommended values (as arXiv:1902.07811 quotes them). On average r²SCAN's were 0.28 eV (5.9%) off, PBEsol's 0.20 eV (4.2%) and RPBE's 0.41 eV (8.7%), mostly too low, where our mark was 5%. Their changes between faces were 38 to 43% off, against a mark of 35%, though about 89% had the right sign.", "doubts": ["Some of these results are doubtful; see the notes after them."], "results": {"r²SCAN": {"ballistic_conductance_along": {"[111]": {"in_quanta_of_2e2_over_h": 0.9, "per_area_of_the_cross_section_per_fOhm_m2": 0.0815, "the_bulk's_per_fOhm_m2": 0.1, "over_the_bulk's": 0.816, "quanta_with_the_chemical_potential_shifted_by_eV": {"-0.2": 1.3, "-0.1": 0.989, "+0.1": 1.26, "+0.2": 1.46}, "conductivity_over_the_bulk's_if_all_states_had_one_lifetime": 0.147}}, "density_of_states_at_the_chemical_potential_per_eV_and_atom_of_the_conductor": 0.518, "the_bulk's_density_of_states": 0.126, "work_function_eV": 4.79, "excess_energy_eV_per_atom": 0.625, "excess_energy_per_nominal_surface_J_m2": 2.03}, "PBEsol": {"lengths_scaled_by": 0.9973, "ballistic_conductance_along": {"[111]": {"in_quanta_of_2e2_over_h": 0.965, "per_area_of_the_cross_section_per_fOhm_m2": 0.0878, "the_bulk's_per_fOhm_m2": 0.103, "over_the_bulk's": 0.856, "quanta_with_the_chemical_potential_shifted_by_eV": {"-0.2": 1.43, "-0.1": 0.999, "+0.1": 1.34, "+0.2": 1.73}, "conductivity_over_the_bulk's_if_all_states_had_one_lifetime": 0.151}}, "density_of_states_at_the_chemical_potential_per_eV_and_atom_of_the_conductor": 0.535, "the_bulk's_density_of_states": 0.132, "work_function_eV": 4.8, "excess_energy_eV_per_atom": 0.684, "excess_energy_per_nominal_surface_J_m2": 2.24}, "RPBE": {"lengths_scaled_by": 1.0112, "ballistic_conductance_along": {"[111]": {"in_quanta_of_2e2_over_h": 0.987, "per_area_of_the_cross_section_per_fOhm_m2": 0.0874, "the_bulk's_per_fOhm_m2": 0.105, "over_the_bulk's": 0.832, "quanta_with_the_chemical_potential_shifted_by_eV": {"-0.2": 1.53, "-0.1": 1.02, "+0.1": 1.32, "+0.2": 1.64}, "conductivity_over_the_bulk's_if_all_states_had_one_lifetime": 0.166}}, "density_of_states_at_the_chemical_potential_per_eV_and_atom_of_the_conductor": 0.577, "the_bulk's_density_of_states": 0.147, "work_function_eV": 4.64, "excess_energy_eV_per_atom": 0.522, "excess_energy_per_nominal_surface_J_m2": 1.66}}, "agreement_on_the_conductance_per_area": {"[111]": {"range_across_methods_as_percent_of_their_mean": 7, "it_is": "below the bulk's in every method"}}, "inside_the_wire": {"about": "In r²SCAN. The shares of the conductance along [111] weigh each state by its projections on the atoms' spheres, which favour d orbitals.", "a_bond_joins_atoms_of_the_ideal_cut_within_A": 2.98, "percent_of_the_bulk's_bonds_lost": 25, "mean_change_in_a_bond's_length_percent": -1.3, "widest_distance_across_between_nuclei_A": 9.9, "percent_of_atoms_that_lost_a_bond": 70, "percent_of_the_conductance_on_those": 82}, "structure_in_r²SCAN": {"repeat_A": [[8.1159, 0.0, 0.0]], "currents'_directions": {"[111]": [1.0, 0.0, 0.0]}, "atoms_A": [["Rh", 2.16, 4.969, 9.14], ["Rh", 7.574, 5.83, 9.837], ["Rh", 4.849, 6.016, 8.749], ["Si", 5.782, 4.3, 10.394], ["Si", 0.297, 5.356, 7.56], ["Si", 0.34, 3.46, 9.786], ["Si", 4.073, 3.73, 8.139], ["Rh", 6.54, 3.858, 8.179], ["Si", 3.05, 7.248, 9.843], ["Si", 1.342, 5.631, 11.377], ["Rh", 3.912, 5.555, 11.309], ["Si", 3.048, 6.235, 7.157], ["Si", 3.112, 3.322, 10.786], ["Si", 5.787, 7.191, 10.755], ["Si", 6.757, 7.448, 8.167], ["Rh", 1.18, 7.42, 8.328], ["Si", 5.811, 5.511, 6.029], ["Rh", 7.7, 4.073, 12.14], ["Si", 0.491, 8.471, 10.677], ["Rh", 2.254, 3.909, 6.469], ["Rh", 2.279, 2.177, 8.715], ["Rh", 4.926, 1.957, 9.707], ["Rh", 7.697, 7.002, 12.355], ["Rh", 5.04, 8.871, 9.099], ["Si", 0.404, 2.462, 7.045], ["Rh", 4.928, 7.693, 6.499], ["Si", 5.881, 5.367, 12.961], ["Rh", 4.993, 3.149, 12.328], ["Rh", 2.291, 7.769, 12.161], ["Rh", 7.636, 7.153, 5.942], ["Rh", 7.749, 4.248, 5.679], ["Rh", 2.261, 4.092, 13.006], ["Rh", 7.657, 1.403, 8.99], ["Rh", 4.949, 3.253, 6.004], ["Si", 6.799, 1.894, 11.278], ["Rh", 1.182, 1.84, 11.362], ["Si", 5.868, 1.636, 7.489], ["Si", 3.205, 9.168, 7.555], ["Rh", 2.412, 9.462, 9.762], ["Si", 1.298, 5.769, 4.965], ["Rh", 3.655, 5.699, 4.995], ["Si", 3.461, 6.08, 13.666], ["Rh", 5.032, 7.592, 12.954], ["Rh", 7.658, 9.576, 8.747], ["Rh", 2.277, 7.933, 5.724], ["Si", 3.322, 1.697, 6.661], ["Si", 4.093, 9.29, 11.41], ["Rh", 6.459, 9.32, 11.358], ["Si", 0.676, 9.202, 6.741], ["Si", 1.13, 6.253, 13.877], ["Si", 3.052, 0.706, 10.419], ["Si", 6.424, 9.453, 6.613], ["Si", 0.579, 2.474, 13.637], ["Si", 3.141, 1.776, 12.879]]}, "notes_on_the_results": {"doubts": ["An atom moved by 1.2 Å from the ideal cut, so this has partly rebuilt itself, and may no longer have the named faces or the crystal's packing."]}, "run_times": ["r²SCAN relaxation of a bulk crystal, in VASP, 2 runs (8 atoms): 53 to 181 s each on 16 vCPUs (AMD EPYC).", "r²SCAN bands of a bulk crystal, in VASP (8 atoms): 1,156 s on 32 vCPUs (Intel Xeon).", "PBEsol relaxation of a bulk crystal, in VASP, 2 runs (8 atoms): 17 to 56 s each on 16 vCPUs (AMD EPYC, Intel Xeon).", "PBEsol bands of a bulk crystal, in VASP (8 atoms): 539 s on 32 vCPUs (AMD EPYC).", "RPBE relaxation of a bulk crystal, in VASP, 2 runs (8 atoms): 51 to 68 s each on 16 vCPUs (AMD EPYC, Intel Xeon).", "RPBE bands of a bulk crystal, in VASP (8 atoms): 1,160 s on 32 vCPUs (Intel Xeon).", "PBEsol relaxation of a wire, in VASP, 2 runs (54 atoms): 808 to 7,594 s each on 32 vCPUs (AMD EPYC, Intel Xeon).", "PBEsol relaxation of a wire, in VASP, which ended unfinished (54 atoms): 4,458 s on 32 vCPUs (Intel Xeon).", "r²SCAN relaxation of a wire, in VASP (54 atoms): 4,808 s on 32 vCPUs (AMD EPYC).", "r²SCAN single point of a wire, in VASP, 2 runs (54 atoms): 3,339 to 3,934 s each on 32 vCPUs (Intel Xeon).", "r²SCAN bands of a wire, in VASP (54 atoms): 9,565 s on 32 vCPUs (Intel Xeon).", "r²SCAN single point of a bulk crystal, in VASP (8 atoms): 338 s on 16 vCPUs (AMD EPYC).", "PBEsol bands of a wire, in VASP (54 atoms): 4,767 s on 32 vCPUs (AMD EPYC).", "PBEsol single point of a bulk crystal, in VASP (8 atoms): 218 s on 16 vCPUs (Intel Xeon).", "RPBE bands of a wire, in VASP (54 atoms): 4,192 s on 32 vCPUs (AMD EPYC).", "RPBE single point of a bulk crystal, in VASP (8 atoms): 163 s on 16 vCPUs (Intel Xeon)."]}